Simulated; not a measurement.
{"formula": "Na2CaUSe4", "space_group": "P2/m", "property": "relaxed structure and formation energy", "method": {"name": "r²SCAN+rVV10", "program": "dft", "known_error": "On compounds of Pa to Cm in our tests, with or without rVV10, it missed over 50 measured formation enthalpies by 0.07 to 0.08 eV per atom and 147 volumes by 2.2% on average. Its competing phases and elements may have used any of our builds. Put on one zero, their energies agreed within 0.13 meV per atom in nine of ten, but about one magnetic run in fifty ended in another state."}, "notes": ["A learned potential took the relaxation's first steps, and DFT finished it. No distortion of lower symmetry was looked for, except any that an order of spins or orbitals brings, so the crystal may be unstable against one.", "In our tests the cohesive energies of Th to Cm missed by up to 1 eV per atom.", "A label such as Na1 counts that element's sites, in the structure's order.", "The formation energy is relative to bcc Na, fcc Ca, α-U and trigonal Se.", "Our list of phases has no other structure of this formula, so none was compared.", "A partly filled 5f shell has several states in r²SCAN, and a calculation can end in one that is up to 0.1 eV per atom above the lowest, with another gap and another ranking of the magnetic orders.", "The moments on uranium are the spins alone, without the orbital moment, which opposes the spin and is usually as large or larger. The real moments on uranium, and their order, may be quite different, or they may vanish.", "Uranium has no stable isotope, so this crystal is radioactive.", "Its gap is called direct or indirect in the zone of the magnetic cell, which is twice as large as the crystal's primitive cell and folds its bands. r²SCAN puts the filled 5f levels of uranium too high and the empty ones too low, so the real gap may be much wider than r²SCAN's.", "r²SCAN+rVV10 can choose the wrong magnetic order, or give one to a crystal that really has none."], "caution": "Some of these results are doubtful; see the notes after them.", "values": {"formation_energy_eV_per_atom": -1.722, "energy_above_hull_meV_per_atom": 11, "cohesive_energy_eV_per_atom": 4.38, "band_gap_eV": 0.5, "gap_is_direct": false, "least_direct_gap_eV": 0.72, "density_g_per_cm3": 5.14, "volume_Å3_per_atom": 25.83, "magnetic_order": "antiferromagnetic", "kind_of_order_is_decided_in_this_method": false, "net_moment_μB_per_formula_unit": 0.0, "dimensions_of_bonding": 3, "is_polar": false, "nearest_neighbours_Å": {"U–Se": 2.79, "Ca–Se": 2.92, "Na–Se": 2.96}, "neighbours": {"Na1": "6 Se (4 at 3.04 and 2 at 3.08 Å) [NaSe₆ octahedron]", "Na2": "6 Se (2 at 2.96 and 4 at 3.00 Å) [NaSe₆ octahedron, angles 86 to 94°]", "Ca": "6 Se (2 at 2.92 and 4 at 2.94 Å) [CaSe₆ octahedron, angles 86 to 94°]", "U": "6 Se (2 at 2.79 and 4 at 2.89 Å) [USe₆ octahedron, angles 86 to 94°]", "Se1": "1 U at 2.79 Å, 2 Ca at 2.94 Å and 3 Na (2 at 3.00 and 1 at 3.08 Å)", "Se2": "2 U at 2.89 Å, 1 Ca at 2.92 Å and 3 Na (1 at 2.96 and 2 at 3.04 Å)"}, "lowest_mixture_of_other_formulas": [{"formula": "Na2USe3", "space_group": "C2/m", "share_of_atoms": 0.75, "formation_energy_eV_per_atom": -1.532, "structure_is_by_analogy": true}, {"formula": "CaSe", "space_group": "Fm-3m", "share_of_atoms": 0.25, "formation_energy_eV_per_atom": -2.337, "structure_is_from": "the Materials Project"}], "energy_above_that_mixture_meV_per_atom": 11}, "structure": {"cell": {"a": 7.202, "b": 4.208, "c": 7.219, "beta": 109.15}, "sites": [["Na", "1a", 0, 0, 0], ["Na", "1e", 0.5, 0.5, 0], ["Ca", "1f", 0, 0.5, 0.5], ["U", "1g", 0.5, 0, 0.5], ["Se", "2m", 0.2575, 0, 0.7328], ["Se", "2n", 0.2621, 0.5, 0.2646]], "relaxed_in": "r²SCAN+rVV10", "before_relaxation": {"source": "a calculated one from the Alexandria database", "space_group": "P2/m", "cell": {"a": 7.273, "b": 4.212, "c": 7.347, "beta": 108.93}, "sites": [["Na", "1a", 0, 0, 0], ["Na", "1e", 0.5, 0.5, 0], ["Ca", "1f", 0, 0.5, 0.5], ["U", "1g", 0.5, 0, 0.5], ["Se", "2m", 0.2574, 0, 0.7299], ["Se", "2n", 0.2665, 0.5, 0.2703]]}}, "notes_on_the_results": {"notes": ["The hull is built from a list of measured and predicted phases of these elements, in the same method. Most of those were relaxed by a learned potential and then loosely by DFT, which in a few left the potential's cell as it was. Where a further search of such a phase's structure and magnetic order ended lower and lowers the hull, that result counts.", "Through its 6 Se, Na1 shares edges with 6 Na, 4 Ca and 2 U, and corners with 6 U. Through its 6 Se, Na2 shares edges with 6 Na, 2 Ca and 4 U, and corners with 6 Ca. Through its 6 Se, Ca shares edges with 6 Na, 2 Ca and 4 U, and corners with 6 Na. Through its 6 Se, U shares edges with 6 Na, 4 Ca and 2 U, and corners with 6 Na.", "The magnetic order is undecided, since the lowest states are too close to rank with confidence.", "Its bands and formation energy have no values with spin–orbit coupling, since the further runs for that didn't find the crystal's gap again, even without the coupling. Those runs have no gap, with the coupling or without it."]}, "run_times": {"relaxation_and_ground_state": ["The learned potential PET-OMat, first guess at the structure, which DFT may not use (8 atoms): 9 s on 4 vCPUs (AMD EPYC).", "r²SCAN+rVV10 single point, 5 runs (8 atoms): from 18 s (96 k-points, light settings) to 46 s (96 k-points, spin-polarised, light settings) on 4 vCPUs (Intel Xeon), summing to 2.9 min.", "r²SCAN+rVV10 single point, 10 runs (spin-polarised): from 10 s (16 atoms, 48 k-points, light settings) to 34 s (8 atoms, 256 k-points) on 16 vCPUs, summing to 3.0 min.", "r²SCAN+rVV10 relaxation, with its SCF unconverged, 2 runs (spin-polarised): 86 s (8 atoms, 200 k-points) and 5.9 min (16 atoms, 60 k-points) on 16 vCPUs.", "r²SCAN+rVV10 relaxation, 2 runs (spin-polarised): 3.1 min (16 atoms, 60 k-points, 2 steps) and 9.4 min (8 atoms, 200 k-points, 6 steps) on 16 vCPUs.", "r²SCAN+rVV10 single point, 2 runs (16 atoms, 100 k-points, spin-polarised): 3.0 to 4.9 min each on 16 vCPUs.", "r²SCAN+rVV10 single point with band energies, 3 runs (16 atoms, spin-polarised): from 28 s (36 k-points, bands at 11 k-points) to 51 s (100 k-points, bands at 25 k-points) on 16 vCPUs, summing to 2.1 min.", "r²SCAN+rVV10+SOC single point with band energies (16 atoms, 36 k-points, bands at 11 k-points): 75 s on 16 vCPUs (Intel Xeon).", "Together these used 9.3 vCPU-hours."]}}